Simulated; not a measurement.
{"formula": "Fr4AuBr3", "space_group": "Cmmm", "property": "spin–orbit splittings at the band edges", "method": {"name": "r²SCAN with spin–orbit coupling", "program": "dft", "known_error": "In our tests on 11 semiconductors with no atom heavier than tellurium, r²SCAN's split-off energies were typically 5% under the measured ones (in Carrier and Wei, arXiv:cond-mat/0403409), while its gaps are usually too narrow, and its spin splittings have had only one test against measurement (Sakano et al., arXiv:1205.3005)."}, "notes": ["The bands, and so the gap, were made self-consistent with spin–orbit coupling, with no atom moved.", "The crystal has an inversion, which with time reversal keeps every level twofold, so no band's spins are split.", "Coordinates of k are in the reciprocal axes of the conventional cell.", "The remaining notes are on the crystal's structure and ground state.", "Nearly all the compounds of Fr from which the hull is built are copies of like elements' compounds, so a missing competing phase is likelier than usual.", "In our tests on compounds of Rh, Ir, Pd, Pt or Au with oxygen or a halogen, the gap in r²SCAN+rVV10 was typically 30 to 50% narrower than HSE06's, which may itself be too wide."], "structure": {"cell": {"a": 10.393, "b": 14.666, "c": 5.178}, "sites": [["Fr", "4g", 0.2521, 0, 0], ["Fr", "4j", 0, 0.2516, 0.5], ["Au", "2c", 0.5, 0, 0.5], ["Br", "2d", 0, 0, 0.5], ["Br", "4e", 0.25, 0.25, 0]], "relaxed_in": "r²SCAN+rVV10", "starting_structure": "a guess, made by putting other elements into another crystal's structure, with its cell estimated from like compounds, by learned potentials and a fit to DFT's volumes"}, "values": {"r²SCAN_gap_without_the_coupling_eV": 3.44, "r²SCAN_gap_with_the_coupling_eV": 3.35, "valence_top_at": "zone-boundary point k = (0.5, 0.5, 0.5)", "conduction_bottom_at": "zone-boundary point k = (0.5, 0.5, 0)", "valence_spin_splitting_meV": 0, "valence_spin_splitting_coefficient_α_eV_Å": 0, "conduction_spin_splitting_meV": 0, "conduction_spin_splitting_coefficient_α_eV_Å": 0}, "ground_state": {"method": "r²SCAN+rVV10", "program": "dft", "energy_above_hull_meV_per_atom": 70, "magnetic_order": "none"}, "notes_on_the_results": {"notes": ["Without the coupling, neither edge is a threefold level that lies clear of the other bands, so no split-off energy is given."]}, "run_times": {"this_property": ["r²SCAN single point, 2 runs (8 atoms): 23 s (32 k-points) and 43 s (120 k-points) on 4 vCPUs (Intel Xeon).", "r²SCAN single point with band energies, 2 runs (8 atoms, 32 k-points): 25 s (bands at 10 k-points) and 35 s (bands at 35 k-points) on 4 vCPUs (Intel Xeon).", "r²SCAN+SOC single point with band energies (8 atoms, 32 k-points, with a search for the band edges over many further k-points): 4.6 min on 16 vCPUs (Intel Xeon).", "Together these used 83 vCPU-minutes."]}}